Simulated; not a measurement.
{"formula": "LaPdBi", "space_group": "F-43m", "property": "relaxed structure and ground state", "method": {"name": "r²SCAN0", "program": "dft", "in_general": "The crystal is relaxed with density functional theory in a plane-wave PAW code, using r²SCAN0, a hybrid of r²SCAN with a quarter of exact exchange, with spin. DFT starts from a learned potential's guess (PET-MAD or PET-OMat) where that lies near the starting structure, and from the starting structure too where the guess goes far. A few collinear magnetic orders are tried wherever a moment survives, and the relaxation keeps the starting symmetry unless such an order lowers it. All this is at 0 K, for perfectly ordered crystals, without zero-point energy, spin–orbit coupling, a Hubbard U or long-range dispersion forces. Here r²SCAN relaxes each crystal first and searches its magnetic orders. r²SCAN0 then relaxes it again on a coarser k-mesh, and its energy is corrected to the usual mesh by the change that r²SCAN shows between the two. In HSE06, where we tested it, that leaves an error of about 2 meV per atom in an insulator, and up to 20 in a metal. Where both functionals give a crystal no moments and a gap of over 0.15 eV, and r²SCAN shows that the coarser mesh displaces its structure, that is corrected in the same way.", "caveats": ["Spin–orbit coupling, which is left out, may narrow or close this gap. In our tests on 266 insulators with bismuth, pooled over methods from PBE and r²SCAN to hybrids and G₀W₀, it took 0.45 eV off the gap in the median, and up to 1.7."]}, "values": {"volume_Å3_per_atom": 27.37, "density_g_per_cm3": 9.19, "formation_energy_eV_per_atom": -1.345, "band_gap_eV": 1.1, "least_direct_gap_eV": 1.69, "magnetic_order": "none"}, "structure": {"cell": {"a": 6.899}, "sites": [["La", "4a", 0, 0, 0], ["Pd", "4c", 0.25, 0.25, 0.25], ["Bi", "4b", 0.5, 0.5, 0.5]], "relaxed_in": "r²SCAN0", "starting_structure": "a calculated one from the Materials Project", "before_relaxation": {"space_group": "F-43m", "cell": {"a": 6.925}, "sites": [["La", "4a", 0, 0, 0], ["Pd", "4c", 0.25, 0.25, 0.25], ["Bi", "4b", 0.5, 0.5, 0.5]]}}, "notes_on_the_results": {"notes": ["Relaxed LaPdBi: space group F-43m, 3 atoms in the primitive cell, 27.37 Å³ per atom, 9.19 g/cm³", "Neighbours: La has 4 Pd at 2.99 Å and 6 Bi at 3.45 Å. Pd has 4 La at 2.99 Å and 4 Bi at 2.99 Å. Bi has 4 Pd at 2.99 Å and 6 La at 3.45 Å.", "Formation energy: −1.345 eV per atom, from double hcp La (space group P6_3/mmc), fcc Pd (space group Fm-3m, ferromagnetic in the lowest state that our search found in r²SCAN0, unlike the real metal) and rhombohedral Bi (space group R-3m).", "Magnetism: no moments. No lower state with moments came from a search in r²SCAN, or from a start with high spins in r²SCAN0.", "r²SCAN had relaxed the crystal to 27.67 Å³ per atom.", "Band gap (r²SCAN0): 1.10 eV, indirect, from Γ to a point near k = (0.75, 0, 0). The least direct gap is 1.69 eV, at Γ. Spin–orbit coupling, which is left out, may narrow or close this gap. In our tests on 266 insulators with bismuth, pooled over methods from PBE and r²SCAN to hybrids and G₀W₀, it took 0.45 eV off the gap in the median, and up to 1.7. On this structure r²SCAN's gap is 0.37 eV, and its least direct gap is 0.69 eV. Here k is in the reciprocal axes of the conventional cell."]}, "run_times": {"this_calculation": ["r²SCAN single point, 6 runs (3 atoms): from 2 s (5×5×5 k-mesh, light settings) to 19 s (8×8×8 k-mesh) on 4 vCPUs, summing to 39 s.", "r²SCAN relaxation (3 atoms, 6×6×6 k-mesh, 4 steps): 15 s on 4 vCPUs (Intel Xeon).", "r²SCAN0 single point, 3 runs (3 atoms): from 11 s (6×6×6 k-mesh) to 19 s (5×5×5 k-mesh) on 16 vCPUs, summing to 45 s.", "r²SCAN0 single point (3 atoms, 5×5×5 k-mesh, spin-polarised): 24 s on 16 vCPUs (AMD EPYC).", "r²SCAN0 relaxation (3 atoms, 5×5×5 k-mesh, 3 steps): 11 s on 16 vCPUs (AMD EPYC).", "r²SCAN single point with band energies, 2 runs (3 atoms, 7×7×7 k-mesh): 5 s (bands at 69 k-points) and 9 s (bands at 8 k-points) on 4 vCPUs (AMD EPYC).", "r²SCAN0 single point with band energies (3 atoms, 6×6×6 k-mesh, bands at 1 k-point): 13 s on 16 vCPUs (AMD EPYC).", "Together these used 29 vCPU-minutes."]}}